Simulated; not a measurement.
{"series": "Ions by the loss of X from Zr(O)X, in the gas", "what_changes": "the ligand X", "about": "These values are gathered from the members' own records, and the series may have further members that aren't given here. A pair of members is compared in the methods that have both. The methods disagree on it if two put it in opposite orders, each by more than any stated margin, and it's otherwise too close to tell if one is within that margin. Signs are counted likewise. A percentage is null where the mean size is within the margin. Agreement between methods doesn't show that they're right.", "quantities": [{"quantity": "the threshold at 0 K of dissociative attachment, with the electron on what is lost, in eV", "methods_and_checks": ["A threshold is the least energy that an electron has to bring for the parts at rest, with no barrier or resonance calculated, and a negative one means that the step gives out energy. Single points in PySCF, in a triple-zeta basis with diffuse functions (quadruple zeta for CCSD(T)), on ωB97X-D3(BJ) structures, with a shared spin–orbit shift and, unless the value is vertical, zero-point energy. A member may never have been made. Each ion has the lowest form that any start reached. Other isomers weren't searched for, and may lie lower. Thresholds of attachment aren't checked against measurements."], "members": [{"member": "e⁻ + Zr(O)H → ZrO + H⁻ (X = H)", "note": "The methods disagree on the spin of ZrO: the triplet is lower in PBE0-D3(BJ) and r²SCAN-D4, by up to 0.09 eV. The relaxed ZrO is taken as the singlet in every method. In ωB97M-V, ZrO is a mixture of spins (⟨S²⟩ is 0.49, against 0.00 for a pure singlet), and no energy is corrected for that.", "ωB97M-V": 2.0, "PBE0-D3(BJ)": 2.18, "r²SCAN-D4": 2.13, "B2GP-PLYP-D3(BJ)": 2.19, "CCSD(T)": 1.97}, {"member": "e⁻ + ZrOF → ZrO + F⁻ (X = F)", "note": "The methods disagree on the spin of ZrO: the triplet is lower in PBE0-D3(BJ) and r²SCAN-D4, by up to 0.09 eV. The relaxed ZrO is taken as the singlet in every method. In ωB97M-V, ZrO is a mixture of spins (⟨S²⟩ is 0.49, against 0.00 for a pure singlet), and no energy is corrected for that.", "ωB97M-V": 2.95, "PBE0-D3(BJ)": 3.05, "r²SCAN-D4": 3.12, "B2GP-PLYP-D3(BJ)": 2.95, "CCSD(T)": 2.91}, {"member": "e⁻ + ZrOCl → ZrO + Cl⁻ (X = Cl)", "note": "The methods disagree on the spin of ZrO: the triplet is lower in PBE0-D3(BJ) and r²SCAN-D4, by up to 0.09 eV. The relaxed ZrO is taken as the singlet in every method. In ωB97M-V, ZrO is a mixture of spins (⟨S²⟩ is 0.49, against 0.00 for a pure singlet), and no energy is corrected for that.", "ωB97M-V": 1.23, "PBE0-D3(BJ)": 1.37, "r²SCAN-D4": 1.39, "B2GP-PLYP-D3(BJ)": 1.34, "CCSD(T)": 1.21}, {"member": "e⁻ + ZrOBr → ZrO + Br⁻ (X = Br)", "note": "The methods disagree on the spin of ZrO: the triplet is lower in PBE0-D3(BJ) and r²SCAN-D4, by up to 0.09 eV. The relaxed ZrO is taken as the singlet in every method. In ωB97M-V, ZrO is a mixture of spins (⟨S²⟩ is 0.49, against 0.00 for a pure singlet), and no energy is corrected for that.", "ωB97M-V": 0.86, "PBE0-D3(BJ)": 0.99, "r²SCAN-D4": 1.01, "B2GP-PLYP-D3(BJ)": 1.01, "CCSD(T)": 0.81}, {"member": "e⁻ + ZrOI → ZrO + I⁻ (X = I)", "note": "The methods disagree on the spin of ZrO: the triplet is lower in PBE0-D3(BJ) and r²SCAN-D4, by up to 0.09 eV. The relaxed ZrO is taken as the singlet in every method. In ωB97M-V, ZrO is a mixture of spins (⟨S²⟩ is 0.49, against 0.00 for a pure singlet), and no energy is corrected for that.", "ωB97M-V": 0.38, "PBE0-D3(BJ)": 0.54, "r²SCAN-D4": 0.53, "B2GP-PLYP-D3(BJ)": 0.6, "CCSD(T)": 0.33}, {"member": "e⁻ + ZrO(OH) → ZrO + OH⁻ (X = OH, hydroxo)", "note": "The methods disagree on the spin of ZrO: the triplet is lower in PBE0-D3(BJ) and r²SCAN-D4, by up to 0.09 eV. The relaxed ZrO is taken as the singlet in every method. In ωB97M-V, ZrO is a mixture of spins (⟨S²⟩ is 0.49, against 0.00 for a pure singlet), and no energy is corrected for that.", "ωB97M-V": 3.4, "PBE0-D3(BJ)": 3.55, "r²SCAN-D4": 3.55, "B2GP-PLYP-D3(BJ)": 3.43, "CCSD(T)": 3.33}], "agreement": {"margin": 0.05, "all methods": {"on_each_member's_sign": {"agree": 6, "disagree": 0}, "on_each_pair's_order": {"agree": 15, "disagree": 0}}, "PBE0-D3(BJ) against ωB97M-V": {"on_each_member's_sign": {"agree": 6, "disagree": 0}, "on_each_pair's_order": {"agree": 15, "disagree": 0}, "mean_difference": 0.143, "mean_absolute_difference_as_percent_of_the_mean_size": 7.9, "mean_absolute_difference_in_changes_between_members_as_percent_of_their_mean_size": 2.3}, "r²SCAN-D4 against ωB97M-V": {"on_each_member's_sign": {"agree": 6, "disagree": 0}, "on_each_pair's_order": {"agree": 15, "disagree": 0}, "mean_difference": 0.152, "mean_absolute_difference_as_percent_of_the_mean_size": 8.4, "mean_absolute_difference_in_changes_between_members_as_percent_of_their_mean_size": 1.0}, "B2GP-PLYP-D3(BJ) against ωB97M-V": {"on_each_member's_sign": {"agree": 6, "disagree": 0}, "on_each_pair's_order": {"agree": 15, "disagree": 0}, "mean_difference": 0.117, "mean_absolute_difference_as_percent_of_the_mean_size": 6.5, "mean_absolute_difference_in_changes_between_members_as_percent_of_their_mean_size": 7.3}, "CCSD(T) against ωB97M-V": {"on_each_member's_sign": {"agree": 6, "disagree": 0}, "on_each_pair's_order": {"agree": 15, "disagree": 0}, "mean_difference": -0.0433, "mean_absolute_difference_as_percent_of_the_mean_size": 2.4, "mean_absolute_difference_in_changes_between_members_as_percent_of_their_mean_size": 1.4}}}, {"quantity": "the threshold at 0 K of dissociative ionisation, in eV", "methods_and_checks": ["A threshold is the least energy that an electron has to bring for the parts at rest, with no barrier or resonance calculated, and a negative one means that the step gives out energy. Single points in PySCF, in a triple-zeta basis with diffuse functions (quadruple zeta for CCSD(T)), on ωB97X-D3(BJ) structures, with a shared spin–orbit shift and, unless the value is vertical, zero-point energy. A member may never have been made. Each ion has the lowest form that any start reached. Other isomers weren't searched for, and may lie lower. The check that follows covers only the members that are marked as within it. On 16 measured thresholds of dissociative ionisation (of halomethanes, three hydrides and three carbonyls), ωB97M-V is off by a mean of 0.25 eV (2.1%), which passes the limit of 3% that was set beforehand, as do its trends."], "members": [{"member": "e⁻ + Zr(O)H → ZrO⁺ + H + 2 e⁻ (X = H)", "ωB97M-V": 9.44, "PBE0-D3(BJ)": 9.47, "r²SCAN-D4": 9.58, "B2GP-PLYP-D3(BJ)": 9.46, "CCSD(T)": 9.57}, {"member": "e⁻ + ZrOF → ZrO⁺ + F + 2 e⁻ (X = F)", "ωB97M-V": 12.96, "PBE0-D3(BJ)": 12.98, "r²SCAN-D4": 13.18, "B2GP-PLYP-D3(BJ)": 13.07, "CCSD(T)": 13.14}, {"member": "e⁻ + ZrOCl → ZrO⁺ + Cl + 2 e⁻ (X = Cl)", "ωB97M-V": 11.49, "PBE0-D3(BJ)": 11.59, "r²SCAN-D4": 11.73, "B2GP-PLYP-D3(BJ)": 11.61, "CCSD(T)": 11.62}, {"member": "e⁻ + ZrOBr → ZrO⁺ + Br + 2 e⁻ (X = Br)", "ωB97M-V": 10.76, "PBE0-D3(BJ)": 10.96, "r²SCAN-D4": 11.11, "B2GP-PLYP-D3(BJ)": 11.0, "CCSD(T)": 10.96}, {"member": "e⁻ + ZrOI → ZrO⁺ + I + 2 e⁻ (X = I)", "ωB97M-V": 9.98, "PBE0-D3(BJ)": 10.21, "r²SCAN-D4": 10.3, "B2GP-PLYP-D3(BJ)": 10.27, "CCSD(T)": 10.15}, {"member": "e⁻ + ZrO(OH) → ZrO⁺ + OH + 2 e⁻ (X = OH, hydroxo)", "ωB97M-V": 11.78, "PBE0-D3(BJ)": 11.83, "r²SCAN-D4": 11.94, "B2GP-PLYP-D3(BJ)": 11.93, "CCSD(T)": 12.0}], "agreement": {"margin": 0.05, "all methods": {"on_each_member's_sign": {"agree": 6, "disagree": 0}, "on_each_pair's_order": {"agree": 15, "disagree": 0}}, "PBE0-D3(BJ) against ωB97M-V": {"on_each_member's_sign": {"agree": 6, "disagree": 0}, "on_each_pair's_order": {"agree": 15, "disagree": 0}, "mean_difference": 0.105, "mean_absolute_difference_as_percent_of_the_mean_size": 0.9, "mean_absolute_difference_in_changes_between_members_as_percent_of_their_mean_size": 6.8}, "r²SCAN-D4 against ωB97M-V": {"on_each_member's_sign": {"agree": 6, "disagree": 0}, "on_each_pair's_order": {"agree": 15, "disagree": 0}, "mean_difference": 0.238, "mean_absolute_difference_as_percent_of_the_mean_size": 2.2, "mean_absolute_difference_in_changes_between_members_as_percent_of_their_mean_size": 6.5}, "B2GP-PLYP-D3(BJ) against ωB97M-V": {"on_each_member's_sign": {"agree": 6, "disagree": 0}, "on_each_pair's_order": {"agree": 15, "disagree": 0}, "mean_difference": 0.155, "mean_absolute_difference_as_percent_of_the_mean_size": 1.4, "mean_absolute_difference_in_changes_between_members_as_percent_of_their_mean_size": 7.5}, "CCSD(T) against ωB97M-V": {"on_each_member's_sign": {"agree": 6, "disagree": 0}, "on_each_pair's_order": {"agree": 15, "disagree": 0}, "mean_difference": 0.172, "mean_absolute_difference_as_percent_of_the_mean_size": 1.6, "mean_absolute_difference_in_changes_between_members_as_percent_of_their_mean_size": 2.8}}}, {"quantity": "the threshold at 0 K of dissociative attachment, with the electron on what remains, in eV", "methods_and_checks": ["A threshold is the least energy that an electron has to bring for the parts at rest, with no barrier or resonance calculated, and a negative one means that the step gives out energy. Single points in PySCF, in a triple-zeta basis with diffuse functions (quadruple zeta for CCSD(T)), on ωB97X-D3(BJ) structures, with a shared spin–orbit shift and, unless the value is vertical, zero-point energy. A member may never have been made. Each ion has the lowest form that any start reached. Other isomers weren't searched for, and may lie lower. Thresholds of attachment aren't checked against measurements."], "members": [{"member": "e⁻ + Zr(O)H → ZrO⁻ + H (X = H)", "ωB97M-V": 1.64, "PBE0-D3(BJ)": 1.63, "r²SCAN-D4": 1.73, "B2GP-PLYP-D3(BJ)": 1.63, "CCSD(T)": 1.49}, {"member": "e⁻ + ZrOF → ZrO⁻ + F (X = F)", "ωB97M-V": 5.16, "PBE0-D3(BJ)": 5.14, "r²SCAN-D4": 5.33, "B2GP-PLYP-D3(BJ)": 5.23, "CCSD(T)": 5.06}, {"member": "e⁻ + ZrOCl → ZrO⁻ + Cl (X = Cl)", "ωB97M-V": 3.69, "PBE0-D3(BJ)": 3.75, "r²SCAN-D4": 3.88, "B2GP-PLYP-D3(BJ)": 3.78, "CCSD(T)": 3.53}, {"member": "e⁻ + ZrOBr → ZrO⁻ + Br (X = Br)", "ωB97M-V": 2.97, "PBE0-D3(BJ)": 3.12, "r²SCAN-D4": 3.26, "B2GP-PLYP-D3(BJ)": 3.16, "CCSD(T)": 2.87}, {"member": "e⁻ + ZrOI → ZrO⁻ + I (X = I)", "ωB97M-V": 2.18, "PBE0-D3(BJ)": 2.37, "r²SCAN-D4": 2.45, "B2GP-PLYP-D3(BJ)": 2.44, "CCSD(T)": 2.07}, {"member": "e⁻ + ZrO(OH) → ZrO⁻ + OH (X = OH, hydroxo)", "ωB97M-V": 3.98, "PBE0-D3(BJ)": 3.99, "r²SCAN-D4": 4.09, "B2GP-PLYP-D3(BJ)": 4.09, "CCSD(T)": 3.92}], "agreement": {"margin": 0.05, "all methods": {"on_each_member's_sign": {"agree": 6, "disagree": 0}, "on_each_pair's_order": {"agree": 15, "disagree": 0}}, "PBE0-D3(BJ) against ωB97M-V": {"on_each_member's_sign": {"agree": 6, "disagree": 0}, "on_each_pair's_order": {"agree": 15, "disagree": 0}, "mean_difference": 0.0633, "mean_absolute_difference_as_percent_of_the_mean_size": 2.2, "mean_absolute_difference_in_changes_between_members_as_percent_of_their_mean_size": 6.7}, "r²SCAN-D4 against ωB97M-V": {"on_each_member's_sign": {"agree": 6, "disagree": 0}, "on_each_pair's_order": {"agree": 15, "disagree": 0}, "mean_difference": 0.187, "mean_absolute_difference_as_percent_of_the_mean_size": 5.7, "mean_absolute_difference_in_changes_between_members_as_percent_of_their_mean_size": 6.3}, "B2GP-PLYP-D3(BJ) against ωB97M-V": {"on_each_member's_sign": {"agree": 6, "disagree": 0}, "on_each_pair's_order": {"agree": 15, "disagree": 0}, "mean_difference": 0.118, "mean_absolute_difference_as_percent_of_the_mean_size": 3.7, "mean_absolute_difference_in_changes_between_members_as_percent_of_their_mean_size": 7.3}, "CCSD(T) against ωB97M-V": {"on_each_member's_sign": {"agree": 6, "disagree": 0}, "on_each_pair's_order": {"agree": 15, "disagree": 0}, "mean_difference": -0.113, "mean_absolute_difference_as_percent_of_the_mean_size": 3.5, "mean_absolute_difference_in_changes_between_members_as_percent_of_their_mean_size": 2.8}}}]}